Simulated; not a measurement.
{"formula": "NiPt12Ga3", "space_group": "P4/mmm", "property": "electric field gradients and quadrupole couplings", "method": {"name": "r²SCAN", "program": "our DFT code", "known_error": "These runs use our DFT code's usual PAW data, as the ground state did."}, "notes": ["The gradients are for atoms at rest. Vzz is the tensor's principal value of largest size. A coupling is the size of eQVzz/h, for the isotope's tabulated quadrupole moment Q (Stone, IAEA, INDC(NDS)-0833, 2021). A site's number counts its element's sites in the structure's order.", "Spin–orbit coupling is left out, which can move the gradients at and beside Pt. In our tests it moved some heavy elements' by next to nothing, and Bi's in Bi₂Se₃ by over half.", "The gradients are those of the magnetic state, whose order, uneven filling of the orbitals or slight distortion can give a site a gradient or an asymmetry that the structure's symmetry forbids. Where it makes a site's atoms differ, the largest is given. An NQR line leaves out the hyperfine field of that order, which would split it.", "The remaining notes are on the crystal's structure and ground state.", "r²SCAN can give a metal moments that are too large, or that the real one lacks, and can choose the wrong order."], "caution": "Some of these results are doubtful; see the notes after them.", "structure": {"cell": {"a": 3.903, "c": 15.539}, "sites": [["Ni", "1a", 0, 0, 0], ["Pt", "1c", 0.5, 0.5, 0], ["Pt", "1d", 0.5, 0.5, 0.5], ["Pt", "2h", 0.5, 0.5, 0.248], ["Pt", "4i", 0, 0.5, 0.1223], ["Pt", "4i", 0, 0.5, 0.3739], ["Ga", "1b", 0, 0, 0.5], ["Ga", "2g", 0, 0, 0.2494]], "relaxed_in": "r²SCAN", "starting_structure": "a calculated one from the Alexandria database"}, "values": {"sites": {"Ni": {"Vzz_1e21_V_per_m2": 6.97, "asymmetry": 0.0, "isotope": "61Ni", "quadrupole_coupling_size_MHz": 27.3, "highest_NQR_line_MHz": 13.6}, "Pt1": {"Vzz_1e21_V_per_m2": -2.47, "asymmetry": 0.0, "Vzz_axis": "along c"}, "Pt2": {"Vzz_1e21_V_per_m2": -13.2, "asymmetry": 0.0, "Vzz_axis": "along c"}, "Pt3": {"Vzz_1e21_V_per_m2": -12.2, "asymmetry": 0.0, "Vzz_axis": "along c"}, "Pt4": {"Vzz_1e21_V_per_m2": -8.14, "asymmetry": 0.27, "Vzz_axis": "at right angles to c"}, "Pt5": {"Vzz_1e21_V_per_m2": -14.2, "asymmetry": 0.12, "Vzz_axis": "at right angles to c"}, "Ga1": {"Vzz_1e21_V_per_m2": 0.13, "asymmetry": 0.0, "isotope": "69Ga", "quadrupole_coupling_size_MHz": 0.549, "highest_NQR_line_MHz": 0.275}, "Ga2": {"Vzz_1e21_V_per_m2": -0.13, "asymmetry": 0.0, "isotope": "69Ga", "quadrupole_coupling_size_MHz": 0.519, "highest_NQR_line_MHz": 0.259}}}, "ground_state": {"method": "r²SCAN", "program": "our DFT code", "energy_above_hull_meV_per_atom": 36, "magnetic_order": "antiferromagnetic"}, "notes_on_the_results": {"notes": ["At Pt1, a coarser mesh of k-points changes the gradient by 17%.", "By Löwdin's projections in our DFT code, Pt2's d orbitals hold 8.95 electrons, and dxy + dx²−y² − (dxz + dyz)/2 − dz² is +0.05, with z along the axis of Vzz; Pt3's d orbitals hold 8.96 electrons, and dxy + dx²−y² − (dxz + dyz)/2 − dz² is +0.05, with z along the axis of Vzz; Pt5's d orbitals hold 8.95 electrons, and dxy + dx²−y² − (dxz + dyz)/2 − dz² is +0.05, with z along the axis of Vzz. These counts move charge from anions to cations, so they compare only between sites with like neighbours, and to about 0.03 electron. A positive imbalance makes Vzz more positive, but uneven p orbitals, which aren't counted, often outweigh it.", "The gradient at Pt1, Pt2, Pt3, Pt4 and Pt5 is what is left of large parts that cancel.", "The gradient at Ni is less sure than the known error says. In our repeats of gradients over 0.3 × 10²¹ V/m² that passed our other checks, our DFT code's and VASP's sizes differed by over a quarter at 17 of 48 sites of Ni, against 4% of the sites of most other elements.", "At Ni, Ga1 and Ga2, a coarser mesh of k-points may change the gradient by up to a quarter, or by 0.04 × 10²¹ V/m² where it is small.", "We haven't compared a gradient at Pt1, Pt2, Pt3, Pt4 and Pt5 with measurement, so the known error doesn't cover it."]}, "run_times": {"this_property": ["Our DFT code, r²SCAN single point with electric field gradients (32 atoms, 256 k-points, spin-polarised): 2.4 min on 16 vCPUs (Intel Xeon).", "Our DFT code, r²SCAN single point with electric field gradients on a coarser k-mesh as a check (32 atoms, 128 k-points, spin-polarised): 2.9 min on 16 vCPUs (Intel Xeon).", "Our DFT code, r²SCAN single point (32 atoms, 324 k-points, spin-polarised): 5.0 min on 16 vCPUs (Intel Xeon).", "Together these used 2.7 vCPU-hours."]}}